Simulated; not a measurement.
{"formula": "KTl2AuO2", "space_group": "Pnnm", "property": "Mössbauer parameters", "of": {"nucleus": "197Au"}, "method": {"name": "r²SCAN+rVV10", "program": "dft", "known_error": "Those of linear gold(I) were 11 to 38% too small, and those of square-planar gold(III) up to 1.9 mm/s off, most of all where the measured one is near zero."}, "notes": ["Spin–orbit coupling is left out, which can move the gradients at and beside Tl and Au. In our tests it moved some heavy elements' by next to nothing, and Bi's in Bi₂Se₃ by over half.", "The line was fitted to shifts from −1.47 to +2.45 mm/s, so one outside that range may be further off.", "The remaining notes are on the crystal's structure and ground state.", "With spin–orbit coupling a gap in r²SCAN+rVV10 is usually too narrow, so it needn't be nearer the real one than the gap without."], "caution": "The crystal's structure or ground state is in some doubt; see the notes after the results.", "structure": {"cell": {"a": 6.532, "b": 11.724, "c": 3.491}, "sites": [["K", "2a", 0, 0, 0], ["Tl", "4g", 0.3368, 0.231, 0], ["Au", "2c", 0, 0.5, 0], ["O", "4g", 0.2478, 0.6024, 0]], "relaxed_in": "r²SCAN+rVV10", "starting_structure": "a calculated one, made by putting other elements into a structure from the Materials Project or the Crystallography Open Database and relaxing it with the learned potential PET-OMat"}, "values": {"sites": {"Au": {"isomer_shift_mm_per_s": null, "quadrupole_splitting_mm_per_s": -5.09, "Vzz_1e21_V_per_m2": -47.8, "asymmetry": 0.16, "Vzz_axis": "towards a neighbouring O"}}}, "ground_state": {"method": "r²SCAN+rVV10", "program": "dft", "energy_above_hull_meV_per_atom": 96, "magnetic_order": "none"}, "notes_on_the_results": {"notes": ["The parameters are for atoms at rest. Velocities are for the γ ray of 77.3 keV. The splitting has the sign of eQVzz, for the ground level's tabulated quadrupole moment Q of +547 mb (Stone, IAEA, INDC(NDS)-0833, 2021).", "At Au the isomer shift comes out as +2.88 mm/s.", "By Löwdin's projections in the DFT code, Au's d orbitals hold 9.49 electrons, and dxy + dx²−y² − (dxz + dyz)/2 − dz² is +0.42, with z along the axis of Vzz. These counts move charge from anions to cations, so they compare only between sites with like neighbours, and to about 0.03 electron. A positive imbalance makes Vzz more positive, but uneven p orbitals, which aren't counted, often outweigh it.", "The isomer shift is against a source in Pt, from the density at the nucleus by a straight line that is fitted to the measured shifts of 12 sites. It misses those by nearly a fifth of their range, so the shift isn't given as a value.", "The remaining notes are on the crystal's structure and ground state.", "In our tests on compounds of Rh, Ir, Pd, Pt or Au with oxygen or a halogen, so narrow a gap in r²SCAN+rVV10 was typically 45 to 65% narrower than HSE06's, which may itself be too wide."]}, "run_times": {"this_property": ["r²SCAN+rVV10 single point with electric field gradients (12 atoms, 162 k-points): 63 s on 4 vCPUs (Intel Xeon).", "r²SCAN+rVV10 single point (12 atoms, 162 k-points): 40 s on 4 vCPUs (Intel Xeon).", "Together these used 6.9 vCPU-minutes."]}}